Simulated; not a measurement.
{"formula": "Cs2KV2F7", "space_group": "I4/mmm", "property": "band gap", "method": {"name": "HSE06, without phonons or spin–orbit coupling", "program": "dft", "known_error": "In our tests on 44 magnetic insulators of 3d metals, HSE06 missed the measured gap, mostly an edge of absorption, by 0.7 eV on average, and was usually too wide."}, "notes": ["Whether the gap is direct is judged in the zone of the magnetic cell, which is twice as large as the crystal's primitive cell and folds its bands.", "Excitations within a partly filled d shell can absorb light far below this gap.", "The remaining notes are on the crystal's structure and ground state.", "r²SCAN+U can choose the wrong magnetic order, or give one to a crystal that really has none."], "caution": "The crystal's structure or ground state is in some doubt; see the notes after the results.", "values": {"band_gap_eV": 3.63, "gap_type": "direct", "least_direct_gap_eV": 3.63, "sizes_of_the_largest_moments_within_atomic_spheres_μB": {"V": 2.26}}, "structure": {"cell": {"a": 4.211, "c": 23.027}, "sites": [["Cs", "4e", 0, 0, 0.1843], ["K", "2a", 0, 0, 0], ["V", "4e", 0, 0, 0.4104], ["F", "2b", 0, 0, 0.5], ["F", "4e", 0, 0, 0.3197], ["F", "8g", 0, 0.5, 0.0869]], "relaxed_in": "r²SCAN+U (U = 1 eV on V)", "starting_structure": "a calculated one from the Alexandria database"}, "ground_state": {"method": "r²SCAN+U", "program": "dft", "energy_above_hull_meV_per_atom": 8, "band_gap_eV": 2.84, "magnetic_order": "antiferromagnetic"}, "notes_on_the_results": {"notes": ["The remaining notes are on the crystal's structure and ground state.", "The lowest calculated mixture of competing phases rests on the fitted energy of V, with which that metal's compounds are usually off by 0.1 eV for each of its atoms, and seldom by over 0.3. Alloys and other metal-rich compounds of V are left out in r²SCAN+U, and one of them might lower the mixture."]}, "run_times": {"this_property": ["HSE06 single point with band energies (24 atoms, 20 k-points, bands at 4 k-points, spin-polarised): 48 s on 16 vCPUs (Intel Xeon)."]}}